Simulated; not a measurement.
{"material": "amorphous Sc₀.₈Zr₀.₂O₁.₆ on monolayer WSe₂", "family": "amorphous insulators on monolayer channels", "design": {"channel": "WSe2", "host": "Sc", "guest": "Zr", "share": 0.2, "nitrogen": 0}, "what": "one periodic stack of amorphous Sc₀.₈Zr₀.₂O₁.₆ and monolayer WSe₂, with two interfaces", "formula": "Sc40W12Zr10H8O84Se24", "method": "A stack is periodic, with one perfect trigonal prismatic sheet of 12 formula units between the two faces of a film of the insulator. The film was melted and quenched alone by the learned potential PET-MAD, with every mass set to 25 u, and four hydrogens on each face, which extra anions balance (two H₂O in an oxide). Restraints kept it within 21 Å, the anions apart, and each hydrogen on an anion near its face. That potential, with D3's dispersion, laid the sheet on the film and set the stack's height. Then r²SCAN+rVV10 relaxed its atoms for up to about eight steps at Γ, and r²SCAN at one other k-point lined up the sheet and the film's middle by the potentials at their atoms. The insulator's edges are medians over 6 cells of the glass alone, which PET-MAD quenched and r²SCAN relaxed. They are from PBE0 with 1/ε∞ of exact exchange, in one snapshot of PET-MAD's zero-point and 300 K vibrations. The sheet is cut from the 2H crystal, as r²SCAN+rVV10 relaxes that. Its edges are the free sheet's in HSE06, each moved as spin–orbit coupling moves r²SCAN's. The code is our DFT code, but for the crystal, the spin–orbit shifts and the glass's ε∞, which are VASP's.", "check_against_measurements": {"summary": "This method failed its check, against 20 barriers for holes by photoemission on MoS₂ and WS₂ of one or more layers. A change of insulator was 1.31 eV off (root mean square), where 0.5 was allowed and predicting no change gives 1.28. The values were 1.0 eV off, and the worst, one each of TiO₂ and ZnO, 2.5 eV. Three changes of channel on silica were 0.95 eV off, against 0.57. Six conduction edges by internal photoemission were from 0.4 eV too low to 1.4 eV too high. These figures are from before hydrogen was tethered to the anions in the melt. The channel's gap, which the barrier for electrons subtracts, is unchecked, as are the density, the permittivity and the bonds.", "properties": {}}, "caveats": ["The barriers rest on the dipoles of the film's faces, which the potential and the assumed amount of hydrogen set, and the standard errors leave that out. The potential feels no long-range field, and nothing keeps a film unpolarised. So a stack's barriers are for the film's middle, between faces whose own can differ by 2 eV. An insulator that is grown on a sheet may meet it quite differently, and its screening of the sheet's gap isn't included.", "A stack has a gap if r²SCAN gives it over 0.3 eV at its one k-point. The others are averaged in, and the mean is unsound if they are the majority.", "By our own rule, a cell is partly crystallised if its cations' strongest Bragg peak is over half a perfect crystal's. Glassy ones have 0.15 to 0.4 of it, and some lie between.", "The hybrid's gaps of these glasses can miss those of real films by about 2 eV either way. Silica's is 9.9 eV against a measured 8.9 (Afanas'ev and Stesmans, 2000).", "The quick quench leaves defects in some films, such as molecules of water, or silicon with under four anions."], "this_stack": {"electron_barrier_ev": 1.48, "hole_barrier_ev": 2.506, "r2scan_gap_at_one_k_point_ev": 2.276}, "mean_of_all_stacks": {"electron_barrier_ev": 1.737, "hole_barrier_ev": 2.249, "percent_with_a_gap": 100.0}, "partly_crystallised": false, "strongest_bragg_peak_of_the_cations": 0.219, "closest_pair_across_without_hydrogen": {"atoms": "Se–O", "angstrom": 3.04}, "hydrogens_on_no_anion": 0, "quench_ps": 14.7, "structure_from_learned_potential": {"lattice_angstrom": [[11.424, 0.0, 0.0], [-5.712, 9.894, 0.0], [0.0, 0.0, 25.446]], "sites_fractional": [["W", 0.1581, 0.6529, 0.0689], ["Se", 0.8248, 0.3195, 0.0034], ["Se", 0.8243, 0.3194, 0.1344], ["W", 0.3261, 0.9864, 0.0678], ["Se", 0.9915, 0.6527, 0.0036], ["Se", 0.9907, 0.6528, 0.1342], ["W", 0.1583, 0.1521, 0.0678], ["Se", 0.8249, 0.8194, 0.0046], ["Se", 0.8238, 0.8182, 0.1337], ["W", 0.3249, 0.4864, 0.0683], ["Se", 0.99, 0.1523, 0.0034], ["Se", 0.991, 0.1518, 0.133], ["W", 0.4915, 0.8203, 0.0686], ["Se", 0.1577, 0.486, 0.0037], ["Se", 0.1583, 0.4857, 0.134], ["W", 0.4916, 0.3186, 0.0677], ["Se", 0.1581, 0.9853, 0.0025], ["Se", 0.1608, 0.9872, 0.1328], ["W", 0.6567, 0.6517, 0.0686], ["Se", 0.3247, 0.3199, 0.0027], ["Se", 0.3249, 0.3181, 0.1327], ["W", 0.8227, 0.9857, 0.069], ["Se", 0.4914, 0.6532, 0.0031], ["Se", 0.4913, 0.6535, 0.1336], ["W", 0.6578, 0.1524, 0.0688], ["Se", 0.3245, 0.8183, 0.0029], ["Se", 0.3245, 0.82, 0.1338], ["W", 0.8243, 0.4856, 0.0688], ["Se", 0.4927, 0.1526, 0.0024], ["Se", 0.491, 0.1527, 0.1337], ["W", 0.9927, 0.8198, 0.0689], ["Se", 0.6588, 0.4866, 0.0029], ["Se", 0.656, 0.4844, 0.1333], ["W", 0.9907, 0.3196, 0.0688], ["Se", 0.6579, 0.9861, 0.0031], ["Se", 0.6569, 0.9857, 0.1347], ["O", 0.5263, 0.0026, 0.5762], ["Sc", 0.771, 0.347, 0.4676], ["O", 0.0672, 0.7392, 0.4767], ["O", 0.2744, 0.2261, 0.5269], ["O", 0.3836, 0.4833, 0.2453], ["Sc", 0.6347, 0.211, 0.5645], ["Sc", 0.227, 0.5955, 0.7947], ["O", 0.6118, 0.8078, 0.6916], ["O", 0.1788, 0.5322, 0.3121], ["O", 0.0742, 0.7115, 0.2651], ["O", 0.9632, 0.4767, 0.4469], ["Sc", 0.9578, 0.6463, 0.7329], ["O", 0.8447, 0.6539, 0.341], ["O", 0.0634, 0.417, 0.6499], ["O", 0.8198, 0.4496, 0.738], ["Sc", 0.64, 0.8055, 0.4878], ["O", 0.012, 0.5204, 0.5603], ["O", 0.7275, 0.6814, 0.5065], ["Sc", 0.1507, 0.0303, 0.7277], ["O", 0.609, 0.9642, 0.4719], ["O", 0.2969, 0.3301, 0.6434], ["O", 0.4173, 0.4084, 0.4457], ["O", 0.7631, 0.0448, 0.2805], ["Sc", 0.5502, 0.0725, 0.4211], ["O", 0.0137, 0.9284, 0.2305], ["O", 0.2125, 0.4996, 0.4312], ["O", 0.354, 0.9392, 0.447], ["O", 0.0001, 0.9457, 0.3328], ["Sc", 0.567, 0.5667, 0.2833], ["O", 0.2289, 0.2212, 0.3428], ["O", 0.7617, 0.2026, 0.4174], ["Sc", 0.3003, 0.8412, 0.7233], ["Sc", 0.8385, 0.5114, 0.5976], ["Sc", 0.571, 0.8788, 0.3072], ["Zr", 0.1888, 0.1661, 0.5976], ["O", 0.6635, 0.2389, 0.2765], ["O", 0.8283, 0.8277, 0.6349], ["Sc", 0.8783, 0.832, 0.8138], ["Zr", 0.9513, 0.8222, 0.5058], ["O", 0.4683, 0.975, 0.6787], ["O", 0.4039, 0.494, 0.345], ["O", 0.0418, 0.9625, 0.5682], ["O", 0.6985, 0.5421, 0.6372], ["Sc", 0.4998, 0.3843, 0.6354], ["Sc", 0.8007, 0.1946, 0.3375], ["O", 0.0428, 0.2041, 0.4552], ["Zr", 0.5317, 0.1508, 0.7397], ["O", 0.9653, 0.2566, 0.7345], ["O", 0.4316, 0.689, 0.4857], ["O", 0.5485, 0.1908, 0.4849], ["Sc", 0.912, 0.6171, 0.4103], ["O", 0.816, 0.2308, 0.5225], ["O", 0.472, 0.2145, 0.5981], ["Sc", 0.1496, 0.3172, 0.7007], ["O", 0.0014, 0.834, 0.7083], ["O", 0.2597, 0.9229, 0.3374], ["Sc", 0.2216, 0.3457, 0.4826], ["O", 0.57, 0.2812, 0.796], ["Sc", 0.5992, 0.4797, 0.4909], ["O", 0.7988, 0.8117, 0.8794], ["O", 0.7717, 0.0485, 0.6365], ["O", 0.7985, 0.658, 0.7712], ["Sc", 0.7529, 0.453, 0.3006], ["O", 0.3415, 0.1249, 0.2578], ["O", 0.7108, 0.1507, 0.725], ["O", 0.8374, 0.948, 0.5116], ["O", 0.1691, 0.0424, 0.4367], ["Sc", 0.6964, 0.6747, 0.5859], ["O", 0.4153, 0.8846, 0.2711], ["Sc", 0.2219, 0.3836, 0.3019], ["O", 0.591, 0.7831, 0.5726], ["O", 0.9814, 0.611, 0.6553], ["Zr", 0.1581, 0.6191, 0.6211], ["Sc", 0.3928, 0.6064, 0.5621], ["Sc", 0.8804, 0.9961, 0.5894], ["O", 0.557, 0.5555, 0.7186], ["Zr", 0.4394, 0.0704, 0.3042], ["O", 0.2706, 0.7121, 0.5517], ["Sc", 0.365, 0.0091, 0.6175], ["Sc", 0.0319, 0.8322, 0.6312], ["Sc", 0.1302, 0.5846, 0.4939], ["O", 0.9168, 0.7974, 0.4267], ["O", 0.796, 0.3175, 0.6193], ["O", 0.7535, 0.5912, 0.247], ["Sc", 0.1533, 0.073, 0.2745], ["O", 0.0261, 0.1005, 0.6795], ["Sc", 0.3365, 0.1071, 0.4899], ["O", 0.5933, 0.0371, 0.3473], ["Sc", 0.4324, 0.6332, 0.7108], ["O", 0.6202, 0.7189, 0.4153], ["O", 0.5754, 0.4179, 0.3204], ["Sc", 0.8639, 0.3363, 0.696], ["O", 0.0798, 0.9527, 0.8064], ["O", 0.7074, 0.4128, 0.5363], ["Sc", 0.1762, 0.8758, 0.4107], ["O", 0.0172, 0.2654, 0.3501], ["O", 0.1305, 0.6816, 0.7605], ["O", 0.2205, 0.222, 0.7525], ["O", 0.1951, 0.4524, 0.5381], ["O", 0.0286, 0.1889, 0.579], ["O", 0.8433, 0.0027, 0.3975], ["O", 0.2105, 0.0348, 0.6479], ["O", 0.2947, 0.9709, 0.543], ["Zr", 0.9328, 0.7598, 0.2701], ["Zr", 0.2319, 0.7361, 0.3096], ["Sc", 0.4262, 0.3277, 0.3728], ["O", 0.7196, 0.4761, 0.4339], ["O", 0.3505, 0.6445, 0.6392], ["Sc", 0.0535, 0.4569, 0.3764], ["Zr", 0.8407, 0.0645, 0.7127], ["Sc", 0.795, 0.811, 0.3715], ["O", 0.4082, 0.7521, 0.3576], ["O", 0.5466, 0.2995, 0.6966], ["O", 0.4644, 0.1712, 0.3748], ["O", 0.8192, 0.9122, 0.7582], ["Sc", 0.8307, 0.1028, 0.4666], ["O", 0.3234, 0.0161, 0.7498], ["Zr", 0.0509, 0.1069, 0.3881], ["Sc", 0.969, 0.3255, 0.5781], ["Sc", 0.5741, 0.9028, 0.6341], ["O", 0.1291, 0.2298, 0.2477], ["Sc", 0.6439, 0.4485, 0.7544], ["O", 0.6626, 0.7606, 0.3054], ["O", 0.8719, 0.4033, 0.3413], ["O", 0.2149, 0.5624, 0.8677], ["O", 0.5055, 0.5091, 0.5652], ["O", 0.1083, 0.6777, 0.3771], ["O", 0.3888, 0.7494, 0.7595], ["Zr", 0.4143, 0.6192, 0.405], ["O", 0.9088, 0.7032, 0.5695], ["Sc", 0.4135, 0.8847, 0.5147], ["Sc", 0.7408, 0.7413, 0.7065], ["O", 0.2587, 0.483, 0.7435], ["O", 0.2158, 0.8097, 0.647], ["H", 0.0767, 0.2182, 0.2164], ["H", 0.6828, 0.2179, 0.2419], ["H", 0.365, 0.4441, 0.2105], ["H", 0.8292, 0.0263, 0.2651], ["H", 0.1511, 0.9889, 0.8319], ["H", 0.7677, 0.8029, 0.9148], ["H", 0.2083, 0.5436, 0.9046], ["H", 0.2893, 0.275, 0.7777]]}, "structure_after_r2scan": {"lattice_angstrom": [[11.424, 0.0, 0.0], [-5.712, 9.894, 0.0], [0.0, 0.0, 25.446]], "sites_fractional": [["W", 0.1921, 0.5967, 0.0661], ["Se", 0.8577, 0.2621, 0.0004], ["Se", 0.859, 0.2624, 0.132], ["W", 0.3587, 0.9289, 0.0668], ["Se", 0.0252, 0.5961, 0.0006], ["Se", 0.0253, 0.5956, 0.1321], ["W", 0.1924, 0.0958, 0.0664], ["Se", 0.8597, 0.7618, 0.0006], ["Se", 0.8587, 0.762, 0.1316], ["W", 0.3594, 0.4292, 0.0662], ["Se", 0.0252, 0.0948, 0.0002], ["Se", 0.0244, 0.0954, 0.1309], ["W", 0.525, 0.7626, 0.0664], ["Se", 0.1926, 0.4296, 0.0006], ["Se", 0.1912, 0.4292, 0.131], ["W", 0.5252, 0.2624, 0.0666], ["Se", 0.1926, 0.9293, 0.0009], ["Se", 0.1927, 0.9296, 0.1326], ["W", 0.6931, 0.5953, 0.0662], ["Se", 0.359, 0.2624, 0.0008], ["Se", 0.3586, 0.2627, 0.1323], ["W", 0.8584, 0.9282, 0.066], ["Se", 0.5262, 0.5962, 0.0007], ["Se", 0.5277, 0.5969, 0.1315], ["W", 0.6919, 0.0959, 0.0665], ["Se", 0.3589, 0.7631, 0.0006], ["Se", 0.3583, 0.762, 0.1324], ["W", 0.8586, 0.4289, 0.0663], ["Se", 0.5251, 0.0956, 0.0011], ["Se", 0.5255, 0.0959, 0.1325], ["W", 0.0261, 0.7629, 0.0666], ["Se", 0.6917, 0.4283, 0.0006], ["Se", 0.6923, 0.4287, 0.1322], ["W", 0.0246, 0.2619, 0.0655], ["Se", 0.6915, 0.929, 0.0009], ["Se", 0.6922, 0.9289, 0.1321], ["O", 0.519, 0.0193, 0.5779], ["Sc", 0.7614, 0.3612, 0.4684], ["O", 0.0612, 0.7558, 0.4777], ["O", 0.2689, 0.2431, 0.5267], ["O", 0.3702, 0.4955, 0.2453], ["Sc", 0.6277, 0.2275, 0.5659], ["Sc", 0.2223, 0.6105, 0.795], ["O", 0.608, 0.8226, 0.6919], ["O", 0.1673, 0.5435, 0.3125], ["O", 0.0572, 0.7152, 0.2669], ["O", 0.9533, 0.4915, 0.448], ["Sc", 0.9529, 0.6632, 0.7338], ["O", 0.8335, 0.6661, 0.341], ["O", 0.0564, 0.4342, 0.6504], ["O", 0.8149, 0.4669, 0.7386], ["Sc", 0.6301, 0.8191, 0.4877], ["O", 0.0056, 0.5397, 0.5611], ["O", 0.7181, 0.6958, 0.5066], ["Sc", 0.1407, 0.0424, 0.7287], ["O", 0.5988, 0.9781, 0.4737], ["O", 0.2904, 0.3464, 0.6442], ["O", 0.4076, 0.4243, 0.4454], ["O", 0.7504, 0.0568, 0.282], ["Sc", 0.5407, 0.0858, 0.4221], ["O", 0.0202, 0.939, 0.2285], ["O", 0.2021, 0.5139, 0.4321], ["O", 0.3441, 0.9529, 0.4479], ["O", 0.9858, 0.9577, 0.3309], ["Sc", 0.5565, 0.5782, 0.2817], ["O", 0.2176, 0.2333, 0.3436], ["O", 0.7518, 0.2157, 0.4184], ["Sc", 0.297, 0.8567, 0.7239], ["Sc", 0.8318, 0.529, 0.5984], ["Sc", 0.5586, 0.8889, 0.3088], ["Zr", 0.1839, 0.1827, 0.5979], ["O", 0.6536, 0.2504, 0.2784], ["O", 0.8232, 0.8463, 0.6348], ["Sc", 0.8673, 0.8467, 0.816], ["Zr", 0.9444, 0.8397, 0.5055], ["O", 0.4635, 0.9905, 0.6799], ["O", 0.3926, 0.5043, 0.3446], ["O", 0.0374, 0.9806, 0.568], ["O", 0.6947, 0.5636, 0.6388], ["Sc", 0.4944, 0.4032, 0.6381], ["Sc", 0.7901, 0.2084, 0.3384], ["O", 0.0338, 0.2183, 0.4551], ["Zr", 0.5253, 0.1659, 0.7415], ["O", 0.9579, 0.2706, 0.7341], ["O", 0.4243, 0.694, 0.4865], ["O", 0.5393, 0.2049, 0.4862], ["Sc", 0.8995, 0.629, 0.4097], ["O", 0.8092, 0.247, 0.5232], ["O", 0.4663, 0.2327, 0.6007], ["Sc", 0.1414, 0.3336, 0.7003], ["O", 0.9905, 0.8479, 0.7079], ["O", 0.247, 0.9352, 0.3371], ["Sc", 0.2114, 0.3608, 0.4832], ["O", 0.5658, 0.2957, 0.7981], ["Sc", 0.5894, 0.4945, 0.4921], ["O", 0.7933, 0.8377, 0.8833], ["O", 0.7642, 0.0648, 0.6367], ["O", 0.7921, 0.6739, 0.7732], ["Sc", 0.7434, 0.4662, 0.2997], ["O", 0.3371, 0.1425, 0.2595], ["O", 0.7035, 0.166, 0.7261], ["O", 0.8287, 0.9625, 0.5128], ["O", 0.1557, 0.0525, 0.4374], ["Sc", 0.69, 0.6931, 0.5859], ["O", 0.4044, 0.8961, 0.2721], ["Sc", 0.2104, 0.3953, 0.3018], ["O", 0.5804, 0.797, 0.573], ["O", 0.9757, 0.6304, 0.6554], ["Zr", 0.1518, 0.6365, 0.6217], ["Sc", 0.3851, 0.6206, 0.5632], ["Sc", 0.877, 0.016, 0.5903], ["O", 0.5517, 0.5696, 0.7194], ["Zr", 0.43, 0.082, 0.3053], ["O", 0.2658, 0.7289, 0.552], ["Sc", 0.3595, 0.0274, 0.6196], ["Sc", 0.0251, 0.8487, 0.6309], ["Sc", 0.1206, 0.6023, 0.4941], ["O", 0.9071, 0.8095, 0.4264], ["O", 0.7895, 0.335, 0.6197], ["O", 0.7418, 0.6038, 0.2467], ["Sc", 0.1468, 0.0852, 0.2746], ["O", 0.0166, 0.1144, 0.6774], ["Sc", 0.3271, 0.1222, 0.4894], ["O", 0.5822, 0.0483, 0.349], ["Sc", 0.428, 0.6487, 0.7117], ["O", 0.611, 0.7347, 0.4149], ["O", 0.566, 0.4307, 0.3203], ["Sc", 0.8548, 0.3499, 0.6966], ["O", 0.0696, 0.9566, 0.8068], ["O", 0.6991, 0.4286, 0.5372], ["Sc", 0.1668, 0.888, 0.411], ["O", 0.0041, 0.2774, 0.3507], ["O", 0.1266, 0.6954, 0.759], ["O", 0.2041, 0.2327, 0.7534], ["O", 0.184, 0.4677, 0.5391], ["O", 0.0254, 0.2083, 0.5786], ["O", 0.8325, 0.0143, 0.3987], ["O", 0.2024, 0.0504, 0.6491], ["O", 0.2898, 0.9908, 0.5446], ["Zr", 0.9235, 0.7732, 0.2697], ["Zr", 0.2199, 0.7469, 0.3099], ["Sc", 0.4168, 0.3412, 0.3728], ["O", 0.7084, 0.4894, 0.4348], ["O", 0.344, 0.6626, 0.6409], ["Sc", 0.0429, 0.4699, 0.3772], ["Zr", 0.8337, 0.0785, 0.7126], ["Sc", 0.7849, 0.823, 0.3707], ["O", 0.3959, 0.7618, 0.3585], ["O", 0.5434, 0.3168, 0.6987], ["O", 0.4519, 0.182, 0.3766], ["O", 0.8163, 0.928, 0.7587], ["Sc", 0.8221, 0.1173, 0.4676], ["O", 0.3154, 0.0311, 0.7496], ["Zr", 0.0391, 0.1188, 0.388], ["Sc", 0.965, 0.3444, 0.5779], ["Sc", 0.567, 0.9173, 0.6347], ["O", 0.1144, 0.2381, 0.2485], ["Sc", 0.6389, 0.4635, 0.7569], ["O", 0.6504, 0.7708, 0.3053], ["O", 0.8604, 0.4178, 0.3433], ["O", 0.2107, 0.5784, 0.8685], ["O", 0.4992, 0.5244, 0.5671], ["O", 0.0986, 0.6903, 0.378], ["O", 0.3848, 0.7642, 0.7607], ["Zr", 0.4046, 0.6283, 0.4055], ["O", 0.9006, 0.7201, 0.5691], ["Sc", 0.4052, 0.9037, 0.5166], ["Sc", 0.7372, 0.7551, 0.7063], ["O", 0.2528, 0.4982, 0.7437], ["O", 0.2106, 0.8277, 0.6477], ["H", 0.0691, 0.2293, 0.2156], ["H", 0.6699, 0.2252, 0.244], ["H", 0.3494, 0.4647, 0.2094], ["H", 0.8181, 0.0421, 0.2658], ["H", 0.141, 0.9928, 0.8324], ["H", 0.7249, 0.8401, 0.9045], ["H", 0.2092, 0.5472, 0.9035], ["H", 0.2642, 0.2842, 0.7814]]}, "definitions": "The barrier for holes is the channel's valence edge less the insulator's, and that for electrons is the insulator's conduction edge less the channel's. By our own rule, the glass's valence edge passes over one filled level for every 20 anions, which in oxides usually puts it 0.2 to 0.7 eV under the highest, and with nitrogen can put it further. Its conduction edge passes over up to as many empty levels that are spread over fewer than ten atoms.", "run_times": ["r²SCAN and HSE06 on the channel in our DFT code, 2 runs (3 to 12 atoms): 24 to 45 s each on 16 vCPUs (AMD EPYC, Intel Xeon).", "melt, quench and vibrations of the glass with PET-MAD, 6 runs (104 atoms): 4,457 to 4,699 s each on 4 vCPUs (AMD EPYC).", "r²SCAN relaxation of the glass in our DFT code, 6 runs (104 atoms): 127 to 470 s each on 16 vCPUs (AMD EPYC, Intel Xeon).", "levels of the glass in our DFT code, once with HSE06 and twice with dielectric-dependent PBE0, 6 runs (104 atoms): 220 to 714 s each on 16 vCPUs (AMD EPYC, Intel Xeon).", "melt and quench of the film with PET-MAD, 16 runs (142 atoms): 1,875 to 2,496 s each on 4 vCPUs (AMD EPYC).", "relaxation of the sheet on the film with PET-MAD and D3, 16 runs (178 atoms): 267 to 753 s each on 4 vCPUs (AMD EPYC, Intel Xeon).", "r²SCAN+rVV10 relaxation of the stack in our DFT code, 16 runs (178 atoms): 90 to 401 s each on 16 vCPUs (AMD EPYC, Intel Xeon)."]}